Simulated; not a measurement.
{"formula": "C11H11N3S2", "space_group": "P-1", "property": "refractive index and optical absorption", "method": {"name": "r²SCAN+rVV10 by independent particles, moved to HSE06's gap, without excitons, local fields, phonons or spin–orbit coupling", "program": "dft", "known_error": "In our tests on three crystals of molecules or rare-gas atoms the refractive index was 6 to 9% too high, partly because their relaxed cells are denser than the measured ones."}, "notes": ["Local fields, which are strong in a molecule or a molecular ion, would lower the index most along its bonds, and can halve the birefringence.", "The onsets rest on HSE06's gap, which is too narrow in such crystals, and leave out excitons, which lower a real edge and so take back much of that error, or reverse it. In our two tests, that gap lay 0.3 and 0.4 eV above the measured edge of absorption.", "The remaining notes are on the crystal's structure and ground state.", "In a crystal of molecules, the gap in r²SCAN+rVV10 was typically 35 to 45% narrower than by G₀W₀ in our tests."], "structure": {"cell": {"a": 6.522, "b": 8.012, "c": 11.233, "alpha": 84.7, "beta": 77.43, "gamma": 71.12}, "sites": [["C", "2i", 0.0131, 0.2182, 0.4921], ["C", "2i", 0.0672, 0.3271, 0.395], ["C", "2i", 0.1475, 0.1592, 0.5778], ["C", "2i", 0.2358, 0.8348, 0.9355], ["C", "2i", 0.2552, 0.3787, 0.3831], ["C", "2i", 0.3368, 0.2087, 0.5663], ["C", "2i", 0.3181, 0.4937, 0.277], ["C", "2i", 0.3205, 0.7387, 0.8133], ["C", "2i", 0.3891, 0.3185, 0.4694], ["C", "2i", 0.4011, 0.3554, 0.0765], ["C", "2i", 0.4749, 0.8165, 0.093], ["H", "2i", 0.0386, 0.624, 0.6712], ["H", "2i", 0.1021, 0.0761, 0.6541], ["H", "2i", 0.1341, 0.8213, 0.4981], ["H", "2i", 0.099, 0.797, 0.9926], ["H", "2i", 0.1886, 0.9778, 0.9238], ["H", "2i", 0.1726, 0.5791, 0.244], ["H", "2i", 0.2072, 0.672, 0.7978], ["H", "2i", 0.3449, 0.8298, 0.7368], ["H", "2i", 0.4009, 0.5788, 0.3043], ["H", "2i", 0.4442, 0.1603, 0.6319], ["H", "2i", 0.4648, 0.6405, 0.5394], ["N", "2i", 0.2169, 0.4211, 0.0368], ["N", "2i", 0.429, 0.7712, 0.9914], ["N", "2i", 0.4669, 0.3913, 0.1741], ["S", "2i", 0.2542, 0.318, 0.9053], ["S", "2i", 0.3093, 0.9677, 0.1923]], "relaxed_in": "r²SCAN+rVV10", "starting_structure": "a measured one from the Crystallography Open Database"}, "values": {"refractive_index_at_long_wavelengths": 1.86, "electronic_permittivity": 3.45, "refractive_index_at_589_nm": 1.92, "refractive_index_at_589_nm_by_polarisation": {"at 24° from b": 1.78, "at 40° from c": 1.97, "at 31° from a": 2.0}, "birefringence_at_long_wavelengths": 0.196, "birefringence_at_589_nm": 0.224, "abbe_number": 18, "onset_of_direct_absorption_at_1_per_μm_eV": 3.74, "onset_above_band_gap_eV": 0.04, "onset_of_direct_absorption_at_10_per_μm_eV": 3.78, "direct_absorption_at_589_nm_per_μm": 0, "efficiency_of_an_ideal_solar_cell_0.5_μm_thick_by_direct_absorption_percent": 0.4}, "ground_state": {"method": "r²SCAN+rVV10", "program": "dft", "energy_above_hull_meV_per_atom": 214, "magnetic_order": "none"}, "notes_on_the_results": {"notes": ["Every transition is moved up by 0.76 eV, which makes the least direct gap 3.74 eV, as in HSE06. The band gap in HSE06 is 3.71 eV, and without phonons nothing is absorbed between the two.", "The transition across r²SCAN+rVV10's least direct gap, at Γ, is weak: its Kane energy 2|p|²/m is 0.83 eV, as a mean over polarisations. The first transition at that point whose mean Kane energy is 1 eV or more lies 1.20 eV higher. But absorption is strong just above that gap, so the transition across the least direct gap doesn't describe the edge.", "Some polarisation reaches 1 per μm at 3.74 eV, and at 3.92 eV all of them do, a spread of 0.17 eV. The first polarisation lies at 30° from a and the last at 20° from c, 78° apart.", "Up to 11 eV, the mean ε₂, smoothed by 0.1 eV, has 5 peaks, of which the lowest in energy and the most prominent are 2.1 at 4.0 eV, 2.3 at 4.8 eV, 5.6 at 6.0 eV and 2.1 at 9.0 eV."]}, "run_times": {"this_property": ["HSE06 single point with band energies (54 atoms, 18 k-points, bands at 7 k-points): 41 s on 32 vCPUs (Intel Xeon).", "r²SCAN+rVV10 single point with independent-particle optics (54 atoms, 32 k-points, 213 bands, k·p interpolation between the k-points): 23 s on 16 vCPUs (AMD EPYC).", "r²SCAN+rVV10 single point with independent-particle optics (54 atoms, 32 k-points, 1 k-point for the optics, 76 empty bands): 49 s on 16 vCPUs (Intel Xeon).", "Together these used 41 vCPU-minutes."]}}